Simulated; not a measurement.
{"formula": "LaCuHf2N4", "space_group": "Cmcm", "property": "point defect", "of": {"defect": "Zr on La's site"}, "method": {"name": "r²SCAN supercell at one k-point, searched from several starting structures in PBEsol, corrected for its size, and set against HSE06's band edges", "program": "VASP 6.6.1, with our DFT code for the band edges and the permittivity, and pydefect 0.10.1 for the correction"}, "notes": ["Only the nearest neighbours are listed, so longer bonds may be left out."], "caution": "Some of these results are doubtful; see the notes after them.", "structure": {"cell": {"a": 3.302, "b": 10.955, "c": 11.208}, "sites": [["La", "4c", 0, 0.1028, 0.25], ["Cu", "4c", 0, 0.8375, 0.25], ["Hf", "8f", 0, 0.3657, 0.0556], ["N", "4a", 0, 0, 0], ["N", "4c", 0, 0.4417, 0.25], ["N", "8f", 0, 0.2634, 0.6051]], "relaxed_in": "r²SCAN", "starting_structure": "a calculated one from the Alexandria database"}, "values": {"host_band_gap_eV": 1.01, "stable_charges": [1, 0], "further_charges_may_be_stable": true, "transition_levels": [{"charges": "+1/0", "above_valence_band_eV": 1.0, "below_conduction_band_eV": 0.0, "kind": "shallow donor"}], "formation_energy_with_fermi_level_at_valence_band_top_eV": {"+1": 1.07, "0": 2.08}, "formation_energy_with_fermi_level_in_mid_gap_eV": 1.58, "growth_for_these_energies": {"chemical_potentials_from_elements_at_0_K_eV": {"Zr": -4.3, "La": -2.98}, "in_equilibrium_with": ["the phases into which the crystal would decompose, in its place", "solid LaN₂ from OQMD", "solid LaN from our own calculations", "solid LaZr₄N₆ from Alexandria"]}}, "ground_state": {"method": "r²SCAN", "program": "our DFT code", "energy_above_hull_meV_per_atom": 38, "magnetic_order": "none"}, "notes_on_the_results": {"notes": ["Charges from +1 to −1 were calculated, in a supercell of 80 atoms whose images lie 9.9 Å apart. There, at one mean-value k-point, away from Γ, VASP relaxed ten defect structures with PBEsol, and then, with r²SCAN, the best at each charge that the defect held. A relaxation stops, often at its first step in the second functional, once it is predicted to gain under 4 meV more in the first or 8 meV in the second, and that gain is counted. One that runs out of steps may have up to 50 meV left. The size correction (after Kumagai and Oba) uses a static permittivity of 37 to 90 by axis, from our DFT code's perturbation theory with r²SCAN. That functional gives this crystal a direct gap of only 0.50 eV, so the permittivity is a rough one, from a coarse k-mesh that avoids the points of high symmetry.", "Aligned by the mean electrostatic potential, HSE06's valence-band top lies 0.56 eV below r²SCAN's, and its conduction-band bottom level with r²SCAN's, whose gap is 0.45 eV with the supercell's settings. These values leave out spin–orbit coupling, which hardly changes the ground state's gap. Unless it is said below, a deep level stays put while those edges move, so its depth changes by that edge's shift.", "The level (+1/0) is shallow: no deeper state of its electron was found by a search that began in PBEsol, and a hydrogen-like model with a calculated band mass of 0.78 free-electron masses binds it by under 0.01 eV.", "At a charge of +1, it has 5 N at 2.14 to 2.40 Å and 1 Cu at 2.74 Å, where La had 6 N at 2.42 to 2.74 Å and 1 Cu at 2.91 Å (of which 2 N are now 3.42 Å away), and lies 0.8 Å off the site.", "By these energies the crystal can't form from N₂ at 1000 K and 1 bar (−1.03 eV for N), so, of the growths that its competing phases allow, the one that needs the least of that gas is taken, whether or not it is the best. These energies put the crystal 38 meV per atom above its competing phases of other formulas, so it is taken as level with them, which narrows the chemical potentials' range or fixes them.", "Where Zr has a partly filled d or f shell, its levels are less sure, since r²SCAN misplaces such a shell. At a charge of −1 the extra electrons spread widely from each of the search's usual starting structures that settled in PBEsol, whose conduction band lies too low. So four distorted starting structures were relaxed again at a k-point where that band lies 0.35 eV higher. None gave a settled structure with those electrons localised in the gap. A DX centre isn't ruled out.", "The remaining notes are on the crystal's structure and ground state.", "In r²SCAN, a gap as narrow as this crystal's is often half the real one, or less."], "on_the_method": {"known_error": "Twenty donors' levels were 0.15 eV from measured ones on average, but the seven deeper than 0.1 eV were 0.4 off and the worst 1.4; formation energies were 0.5 eV off for Schottky and Frenkel pairs, nearly all in halides, and a like calculation of neutral oxygen vacancies was 0.8 eV off."}}, "run_times": {"this_property": ["Our DFT code, r²SCAN single point (16 atoms, 48 k-points): 12 s on 4 vCPUs (AMD EPYC).", "Our DFT code, HSE06 single point with band energies (16 atoms, 96 k-points, bands at 2 k-points): 3.9 min on 16 vCPUs (AMD EPYC).", "Our DFT code, r²SCAN single point with band energies (16 atoms, 96 k-points, bands at 4 k-points): 17 s on 4 vCPUs (AMD EPYC).", "Our DFT code, r²SCAN DFPT permittivity and Born charges with their ground state (16 atoms, 40 k-points): 3.6 min on 16 vCPUs (AMD EPYC).", "Our DFT code, r²SCAN DFPT Γ-point phonons with their ground state (16 atoms, 40 k-points): 23 min on 16 vCPUs (AMD EPYC).", "pydefect, finite-size charge corrections, 9 runs: 2 to 3 s each on 4 vCPUs (Intel Xeon), summing to 21 s.", "Its runs, timed or not, include those on the perfect crystal, and any on an element, but not those behind its hull of competing phases."]}}